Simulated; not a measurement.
{"formula": "Li2BeGeS4", "space_group": "I-4", "property": "Bader charges", "method": {"name": "r²SCAN, with Bader's analysis of the density", "program": "our DFT code", "known_error": "In our tests on over 100 crystals, our DFT code's and VASP's mean charges of an element differed by 0.01 e in the median, and by about 0.3 e at most, in perchlorates, where our DFT code's match a calculation with all the electrons."}, "notes": ["A Bader charge is not an oxidation state: in a salt it's usually smaller, and in an alloy it also counts how the atoms share the space.", "Our own script averages the atoms' charges, and gives any maximum of the density on a bond between two like atoms of a non-metal or metalloid to those atoms.", "The remaining notes are on the crystal's structure and ground state.", "The gap in r²SCAN is typically 20 to 30% too narrow, by our tests."], "structure": {"cell": {"a": 5.516, "c": 9.66}, "sites": [["Li", "2a", 0, 0, 0], ["Li", "2c", 0, 0.5, 0.25], ["Be", "2b", 0, 0, 0.5], ["Ge", "2d", 0, 0.5, 0.75], ["S", "8g", 0.2109, 0.2441, 0.6188]], "relaxed_in": "r²SCAN", "starting_structure": "a calculated one from the Alexandria database"}, "values": {"mean_charges_e": {"Li": 0.89, "Be": 1.68, "Ge": 1.45, "S": -1.22}, "mean_basin_volumes_Å3": {"Li": 3.6, "Be": 2.0, "Ge": 12.8, "S": 31.2}}, "ground_state": {"method": "r²SCAN", "program": "our DFT code", "energy_above_hull_meV_per_atom": 0, "magnetic_order": "none"}, "run_times": {"this_property": ["Our DFT code, r²SCAN single point with Bader charges (8 atoms, 245 k-points): 13 s on 4 vCPUs (Intel Xeon)."]}}